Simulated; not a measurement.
{"formula": "HgSbAs", "space_group": "R3m", "property": "lattice thermal conductivity", "of": {"temperature_K": 600}, "method": {"name": "the phonons' Boltzmann equation by relaxation times, with three-phonon and isotope scattering but none by electrons, and wave-like tunnelling between branches, on forces from r²SCAN+rVV10", "program": "The DFT code and phono3py 4.13, with our own scripts for the force constants", "known_error": "In our tests near 300 K, some in PBEsol, crystals that were too anharmonic for this method or had imaginary modes came out at 0.3 to 4 times the measured value."}, "notes": ["The crystal is taken as perfectly ordered, and any mixing of its elements on one kind of site, as in a solid solution, would usually lower the conductivity, and greatly if their masses differ widely.", "The supercells' electrons are smeared by 0.2 eV, which weakens any anomaly that comes from the Fermi surface.", "Wavevectors q are in the reciprocal axes of the conventional cell.", "The values leave out spin–orbit coupling."], "caution": "Some of these results are doubtful; see the notes after them.", "structure": {"cell": {"a": 3.864, "c": 19.985}, "sites": [["Hg", "3a", 0, 0, 0], ["Sb", "3a", 0, 0, 0.4699], ["As", "3a", 0, 0, 0.2113]], "relaxed_in": "r²SCAN+rVV10", "starting_structure": "a calculated one from the Alexandria database"}, "values": {"conductivity_W_per_m_K": null}, "ground_state": {"method": "r²SCAN+rVV10", "program": "dft", "energy_above_hull_meV_per_atom": 75, "magnetic_order": "none"}, "notes_on_the_results": {"notes": ["The conductivity isn't settled, since the fitted force constants give imaginary phonons, among them one of 13i cm⁻¹ at q = (1/6, 1/6, 3/2) (in the Brillouin zone of R3m), with 71% of its kinetic energy on Hg, 18% on Sb and 11% on As, so the crystal may be unstable at 0 K in this method, though the error from the fit or the k-points can be as large in a soft mode.", "With the imaginary modes simply left out, phono3py gives 0.33 W/(m K) at 600 K, as a mean over directions, with principal values from 0.21 to 0.38. That is by relaxation times and tunnelling, and without four-phonon scattering. It may be far off, and counts as no value. In our test in DFT, five real crystals with modes of up to 110i cm⁻¹ came out at 0.3 to 1.9 times their measured conductivities.", "In r²SCAN+rVV10 the crystal has no gap, or one of under 0.1 eV. Heat that electrons carry, which is most of a good metal's, is left out, and so is their scattering of phonons. In our test, InAs, InSb and black phosphorus, whose calculated gaps are under 0.1 eV, came within 13% of their measured conductivities. Cu, TiC and θ-TaN came within 15% of the lattice's part in published calculations that have that scattering, but W was 4 times as high. Al was about 2 to 3.5 times as high as published even without it. TiN, HfN, TaC and NbC, which were checked for their high values, were 4 to 9 times as high as published lattice parts.", "Its harmonic spectrum, by frozen waves, leaves it unsettled whether any mode is imaginary. The lowest came out at 13i cm⁻¹ at q = (1/6, 1/6, 3/2).", "The remaining notes are on the crystal's structure and ground state.", "The crystal's strongest bonds, judged by their lengths, formed layers before its relaxation, and now form a three-dimensional network."]}, "run_times": {"this_property": ["Drawing of randomly displaced supercells: 1 s on 4 vCPUs (AMD EPYC).", "r²SCAN+rVV10 single point, 132 runs: from 14 s (18 atoms, 36 k-points) to 49 s (27 atoms, 42 k-points) on 16 vCPUs (AMD EPYC), summing to 53 min.", "phono3py, harmonic phonons, after a fit of force constants to given forces (3 atoms, 6,615 q-points): 7 s on 16 vCPUs (Intel Xeon).", "phono3py, phonon Boltzmann transport by relaxation times with three-phonon scattering, after a fit of force constants to given forces (3 atoms, 6,615 q-points): 3.4 min on 16 vCPUs (Intel Xeon).", "Together these used 15 vCPU-hours."]}}